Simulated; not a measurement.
{"formula": "LaYIn2", "space_group": "Pmmm", "property": "altermagnetism and spin splitting", "method": {"name": "r²SCAN", "program": "dft", "known_error": "Its classing of a given order agreed with a second analysis for all 137 antiferromagnets in our tests, so it is as sure as the calculated order and structure."}, "caution": "The crystal's structure or ground state is in some doubt; see the notes after the results.", "values": {"is_altermagnet": false, "largest_spin_moment_within_a_sphere_μB": 0.22}, "structure": {"cell": {"a": 3.542, "b": 4.417, "c": 7.306}, "sites": [["La", "1a", 0, 0, 0], ["Y", "1c", 0, 0, 0.5], ["In", "2t", 0.5, 0.5, 0.2766]], "relaxed_in": "r²SCAN", "starting_structure": "a calculated one from the Alexandria database"}, "ground_state": {"method": "r²SCAN", "program": "dft", "energy_above_hull_meV_per_atom": 11, "magnetic_order": "antiferromagnetic", "kind_of_order_is_decided_in_this_method": false}, "notes_on_the_results": {"notes": ["In the calculated order, spins are parallel out to 3.54 Å, and opposed in all of the La–La pairs at 4.42 Å and in all at 5.66 Å. The real crystal's pattern can be another.", "It isn't an altermagnet, since a translation takes one spin's atoms to the other's, which makes the two spins' bands the same at every k-point. None of the orders that were searched is one.", "The remaining notes are on the crystal's structure and ground state.", "The magnetic order is undecided, since the lowest states are too close to rank with confidence. DFT often gives a metal weak moments that the real one lacks, so this one's may not be real."]}}